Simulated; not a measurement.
{"formula": "HfCuGe2", "space_group": "P4/nmm", "property": "Raman spectrum", "method": {"name": "harmonic modes at Γ, from force constants by perturbation theory in r²SCAN", "program": "The DFT code, with our own scripts for the modes and their symmetries", "known_error": "In our tests on 8 metals, half of 23 measured Raman lines were met within 2.1%, but three were 13 to 15% off."}, "notes": ["Only a few kinds of bond are examined in naming a mode's motion, so it may also stretch others.", "The lines' areas aren't calculated.", "The k-points can move a metal's low modes far: in our tests a denser mesh raised one by half in one metal, and made a large imaginary one real in another.", "The values leave out spin–orbit coupling."], "caution": "Some of these results are doubtful; see the notes after them.", "values": {"lines_allowed_by_symmetry": 8, "strongest_line_cm-1": null, "strongest_line_percent_of_area": null, "strongest_line_efficiency_1e-9_per_cm_per_sr": null, "total_efficiency_1e-9_per_cm_per_sr": null, "lines": [{"frequency_cm-1": 86, "symmetry": "Eg", "kinetic_energy_and_motion": "Hf 73%, Ge 22%"}, {"frequency_cm-1": 131, "symmetry": "A1g", "kinetic_energy_and_motion": "Hf 97%"}, {"frequency_cm-1": 156, "symmetry": "B1g", "kinetic_energy_and_motion": "Ge 72%, Cu 28%"}, {"frequency_cm-1": 160, "symmetry": "Eg", "kinetic_energy_and_motion": "Cu 49%, Ge 37%"}, {"frequency_cm-1": 164, "symmetry": "B1g", "kinetic_energy_and_motion": "Cu 72%, Ge 28%; stretches Cu–Ge"}, {"frequency_cm-1": 169, "symmetry": "Eg", "kinetic_energy_and_motion": "Ge 81%"}, {"frequency_cm-1": 174, "symmetry": "A1g", "kinetic_energy_and_motion": "Ge 97%; stretches Cu–Ge"}, {"frequency_cm-1": 239, "symmetry": "Eg", "kinetic_energy_and_motion": "Ge 60%, Cu 32%; stretches Cu–Ge"}], "optical_modes_by_where_symmetry_allows_them": {"Raman": "2A1g + 2B1g + 4Eg", "infrared": "3A2u + 3Eu"}}, "structure": {"origin_choice": 2, "cell": {"a": 3.766, "c": 9.101}, "sites": [["Hf", "2c", 0.25, 0.25, 0.2627], ["Cu", "2a", 0.75, 0.25, 0], ["Ge", "2b", 0.75, 0.25, 0.5], ["Ge", "2c", 0.25, 0.25, 0.8258]], "relaxed_in": "r²SCAN", "starting_structure": "a calculated one from the Materials Project"}, "ground_state": {"method": "r²SCAN", "program": "dft", "energy_above_hull_meV_per_atom": 0, "magnetic_order": "none"}, "notes_on_the_results": {"notes": ["In r²SCAN the crystal has no gap, so any laser would be in resonance.", "A separate calculation of its harmonic spectrum, by frozen waves, found no imaginary mode at its own wavevectors."]}, "run_times": {"this_property": ["r²SCAN DFPT Γ-point phonons with their ground state (8 atoms, 726 k-points): 8.4 min on 16 vCPUs (AMD EPYC)."]}}